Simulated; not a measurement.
{"formula": "La6SbSe5", "space_group": "C2/m", "property": "electric field gradients and quadrupole couplings", "method": {"name": "r²SCAN+rVV10", "program": "dft", "known_error": "In our tests on 74 crystals, 83 quadrupole couplings of various elements lay typically 10% from the measured ones, and within 25% four times in five, though small ones can be far off."}, "notes": ["Spin–orbit coupling is left out, which can move the gradients at and beside Sb. In our tests it moved some heavy elements' by next to nothing, and Bi's in Bi₂Se₃ by over half."], "caution": "Some of these results are doubtful; see the notes after them.", "values": {"sites": null}, "structure": {"cell": {"a": 7.55, "b": 13.058, "c": 7.543, "beta": 109.47}, "sites": [["La", "4i", 0.2562, 0, 0.7451], ["La", "8j", 0.2438, 0.3296, 0.7428], ["Sb", "2a", 0, 0, 0], ["Se", "2d", 0, 0.5, 0.5], ["Se", "4g", 0, 0.3327, 0], ["Se", "4h", 0, 0.163, 0.5]], "relaxed_in": "r²SCAN+rVV10", "starting_structure": "a calculated one from the Alexandria database"}, "ground_state": {"method": "r²SCAN+rVV10", "program": "dft", "energy_above_hull_meV_per_atom": 6, "magnetic_order": "none"}, "notes_on_the_results": {"notes": ["The gradients are for atoms at rest. Vzz is the tensor's principal value of largest size, in 10²¹ V/m², and η its asymmetry. C_Q is the size of eQVzz/h, for ¹²¹Sb, which has spin 5/2 and Q = −543 mb (Stone, IAEA, INDC(NDS)-0833, 2021). A site's number counts its element's sites in the structure's order. None is given as a value, since a gradient at Sb didn't settle.", "The gradient at Sb didn't settle, since its Vzz of about −0.39 changes by 0.10 on a coarser mesh of k-points.", "Vzz at other sites: La1 −4.31, La2 −4.11, Se1 +1.80, Se2 +0.93, Se3 +1.08.", "At another element's site that isn't called unsure, a coarser mesh of k-points may change the gradient by up to a quarter, or by 0.04 × 10²¹ V/m² where it is small."]}, "run_times": {"this_property": ["r²SCAN+rVV10 single point with electric field gradients, 2 runs (12 atoms): 20 s (256 k-points) and 29 s (576 k-points) on 16 vCPUs (AMD EPYC)."]}}